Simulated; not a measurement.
{"formula": "Cs2OsBrCl5", "space_group": "I4mm", "property": "electric field gradients and quadrupole couplings", "method": {"name": "r²SCAN+rVV10", "program": "dft", "known_error": "These runs use the DFT code's usual PAW data, as the ground state did."}, "notes": ["The gradients are for atoms at rest. Vzz is the tensor's principal value of largest size. A coupling is the size of eQVzz/h, for the isotope's tabulated quadrupole moment Q (Stone, IAEA, INDC(NDS)-0833, 2021). A site's number counts its element's sites in the structure's order.", "Spin–orbit coupling is left out, which can move the gradients at and beside Os. In our tests it moved some heavy elements' by next to nothing, and Bi's in Bi₂Se₃ by over half.", "We haven't compared a gradient at Os with measurement, so the known error doesn't cover it.", "The gradient at Os depends on how its open d shell is filled, which spin–orbit coupling, left out here, can change. In our tests on four salts of Fe with nearly degenerate d orbitals, the splittings were mostly 1.6 to 3 times too large.", "The remaining notes are on the crystal's structure and ground state.", "Without a U, the gap in r²SCAN+rVV10 of a compound with moments on an open d shell can be several times too narrow.", "The magnetic orders were compared without spin–orbit coupling, which is strong on Os, and can change which is lowest.", "r²SCAN+rVV10 can choose the wrong magnetic order, or give one to a crystal that really has none."], "caution": "The crystal's structure or ground state is in some doubt; see the notes after the results.", "values": {"sites": {"Cs": {"Vzz_1e21_V_per_m2": -2.39, "asymmetry": 0.4, "isotope": "133Cs", "quadrupole_coupling_size_MHz": 0.198, "highest_NQR_line_MHz": 0.042}, "Os": {"Vzz_1e21_V_per_m2": 37.5, "asymmetry": 0.1, "Vzz_axis": "at right angles to c", "isotope": "189Os", "quadrupole_coupling_size_MHz": 780, "highest_NQR_line_MHz": 390}, "Br": {"Vzz_1e21_V_per_m2": 38.3, "asymmetry": 0.27, "isotope": "79Br", "quadrupole_coupling_size_MHz": 286, "highest_NQR_line_MHz": 145}, "Cl1": {"Vzz_1e21_V_per_m2": 18.1, "asymmetry": 0.3, "isotope": "35Cl", "quadrupole_coupling_size_MHz": 35.8, "highest_NQR_line_MHz": 18.2}, "Cl2": {"Vzz_1e21_V_per_m2": 17.3, "asymmetry": 0.18, "isotope": "35Cl", "quadrupole_coupling_size_MHz": 34.2, "highest_NQR_line_MHz": 17.2}}}, "structure": {"cell": {"a": 7.235, "c": 10.18}, "sites": [["Cs", "4b", 0, 0.5, 0], ["Os", "2a", 0, 0, 0.2498], ["Br", "2a", 0, 0, 0.004], ["Cl", "2a", 0, 0, 0.4822], ["Cl", "8c", 0.2288, 0.2288, 0.25]], "relaxed_in": "r²SCAN+rVV10", "starting_structure": "a calculated one from the Alexandria database"}, "ground_state": {"method": "r²SCAN+rVV10", "program": "dft", "energy_above_hull_meV_per_atom": 2, "magnetic_order": "antiferromagnetic", "kind_of_order_is_decided_in_this_method": false}, "notes_on_the_results": {"notes": ["The gradients are those of the magnetic state, whose order, uneven filling of the orbitals or slight distortion can give a site a gradient or an asymmetry that the structure's symmetry forbids. Where it makes a site's atoms differ, the largest is given. Vzz runs from −2.39 to +1.62 at Cs. An NQR line leaves out the hyperfine field of that order, which would split it.", "The remaining notes are on the crystal's structure and ground state.", "The magnetic order is undecided, since the lowest states are too close to rank with confidence.", "By the formula's charges, its Os has four 5d electrons, and in an octahedron spin–orbit coupling usually leaves such an ion with no moment (J = 0). So the real crystal may well have no moments on Os, and no order of them. In our tests K₂OsBr₆ and Ba₂YIrO₆ kept their moments even with the coupling, though both are really non-magnetic (Warzanowski et al., doi:10.1103/PhysRevB.108.125120, 2023; and Hammerath et al., arXiv:1707.06027, 2017)."]}, "run_times": {"this_property": ["r²SCAN+rVV10 single point with electric field gradients (18 atoms, 108 k-points, spin-polarised): 2.1 min on 16 vCPUs (Intel Xeon)."]}}